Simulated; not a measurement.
{"property": "capture of carriers at a defect's level", "host": "β-Si₃N₄", "formula": "Si3N4", "space_group": "P6_3/m", "defect": "As on a site of Si", "symbol": "As_Si", "level": "(-1/-2)", "series": ["Capture at the levels of As_Si in β-Si₃N₄", "Capture at the (-1/-2) level of As_Si in β-Si₃N₄, alone and with a neighbouring defect", "Capture at the (-1/-2) level of defects on a site of Si in β-Si₃N₄", "Capture at the (-1/-2) level of As on a cation's site, in several hosts"], "method": "Every value is calculated by DFT, and not measured, in our plane-wave PAW DFT code. Each is under its method's name: the screened hybrid HSE06; DD-r²SCAN, which is r²SCAN with a share of 1/ε∞ = 0.248 of unscreened exact exchange; the middle-range hybrid HISS; or plain r²SCAN, whose gap is too narrow. The cell has 168 sites, on r²SCAN's lattice, with one mean-value k-point and smooth cutoffs centred on 480 eV (HSE06 and HISS) and 510 eV (DD-r²SCAN and r²SCAN). Each charge's start came from a search of many sites, shapes and spins in r²SCAN and HSE06. HSE06 relaxed those starts. To find two states that a downhill path joins, one charge's structure is then given the other charge and relaxed. Each method relaxed both states at those spins, and followed each along the line through the minima, with closed shells kept unpolarised. Lower electronic states were searched for at both minima's structures, and not at the other points. The points take a looser SCF tolerance than the default, which moved a test's energy by under 0.2 meV. Where the carrier leaves its orbital on the defect, the difference of the two curves is extended as a straight line. Levels have Kumagai and Oba's correction (Phys. Rev. B 89, 195205), and count from that method's own band edges. The ions beyond the cell are added, as a second vibration that a point charge displaces, to the relaxation energies, Huang–Rhys factors, light, barriers and cross-sections. Cross-sections follow Alkauskas, Yan and Van de Walle (Phys. Rev. B 90, 075202), on each method's anharmonic curves. All take HSE06's electron–phonon coupling with the bands within 26 meV of the edge, uncorrected for the cell's charge, and a point charge's Sommerfeld factor at HSE06's harmonic mean mass. That analysis is by our own code. There is no spin–orbit coupling, dispersion term, vibrational entropy or narrowing of the gap by vibrations.", "lab_check": {"result": "This kind missed most of the marks that were set before it was compared with measurements. Only its levels passed. The figures are HSE06's, mostly for Si, Ge and GaN, and no gate oxide or silicon nitride was checked.", "levels": "Passed in HSE06 and DD-r²SCAN, and missed in the other two. 55 of 57 were found, and missed by 0.13 eV on average (10% of the gap), and by up to 0.67. DD-r²SCAN's missed by 0.13, HISS's by 0.18 and r²SCAN's by 0.28. Differences within a host missed by 0.14 eV, which is 90% of their mean size, though those over 0.2 eV had the right sign in 93% of pairs. The only three in oxides (Ga₂O₃ and ZnO) were all about 0.4 eV too shallow (34 to 71% of their depth). HSE06's gaps of GaN and AlN are 8% too narrow, and the other hybrids' 5 to 16% too wide. Oxides' gaps may be further off.", "relaxation_energies": "Missed. 20 were too large by 0.17 eV on average (53% of the measured mean), as an offset and not a factor, and the other hybrids' were larger still. In GaN about 0.07 eV of that comes from how the measured ones are defined. Changes within a host were good to 28%, and those over 0.1 eV had the right sign in 96% of pairs. Ten phonon energies were 37% too low, largely as they leave out the ions beyond the cell.", "light": "Missed. All 16 energies were too low, by 0.45 eV on average (17%; DD-r²SCAN's missed by 12% and HISS's by 11%) and by up to 1.3 in ZnO, though changes over 0.2 eV within a host all had the right sign. Ten widths in GaN were within 11% on average, but their order was unreliable.", "cross_sections": "Missed badly. 30 of 44 got a value. The 16 that release under three times their relaxation energy were off by a median factor of 10, and by up to 10⁵. The other 14 were off by a median factor of about 6,000, and by up to 10¹⁰ or more, nearly all too low, as were all 7 at attractive centres.", "barriers": "Missed. The cross-sections' own had a value for only 11, which missed by 0.02 eV on average, or as much as their size. Of the 16 classical barriers on the curves, 8 were under 0.1 eV, and the rest were 0.12 to 2.3 eV. So a high barrier or a small cross-section here doesn't show that the real capture is slow."}, "known_error": "A random sample, of 69 levels of 25 defects, was repeated in HSE06 in a cell about twice as large, at one k-point. In gaps over 2 eV the levels moved by 0.3% of the gap on average, the relaxation energies by 1.5% of their mean and the barriers by 5% of theirs. In narrower gaps those were 1.3%, 7% and 27%, the last mostly in a few cases. Cross-sections typically moved under twofold, but at worst by over 10⁵ (in Ge). By the later, fuller set of those repeats, about one in nine distances between the minima, and one in seven Huang–Rhys factors, moved by 10% or more. Searching 26 crossings in all coordinates changed their barriers by about 20% of their mean, and lowered 5 by over 0.1 eV. In a small cell, VASP's HSE06 repeated 172 sums of the two relaxation energies to 0.3% of their mean in the wider gaps, and to 0.5% in the narrower. In one more it ended in another electronic state, and was 55% higher. A barrier that rests on an extended curve is rough. Searching 47 defects again, with three times the random moves, found a state that was over 0.1 eV lower at 5 of their 154 stable charges (3%), all in oxides.", "definitions": "Q is the mass-weighted distance along the straight line from the higher charge's minimum (x = 0) to the lower's (x = 1). A charge's relaxation energy is its energy at the other's structure above its own minimum. Its phonon energy is from the cell's curvature along Q about that minimum, and its Huang–Rhys factor counts the phonons in its relaxation. A barrier on the curves is the least classical energy at which the two states meet, with the carrier at its band's edge. Tunnelling or a crossing off the line can make a real activation energy far lower, and a repulsive centre's field adds to it. Marcus's is (released − λ)²/4λ, for the mean relaxation energy λ, where the two are within twofold. A capture is inverted if it releases more than the final charge's relaxation energy. Light's energies are vertical ones, between the level and that band's edge. They're given where they lie in the gap and both charges keep the carrier on the defect, and don't show that it glows. A width is at half height, for a Gaussian. It takes one vibration along the line for all those in the cell, and so is narrower than they would give wherever soft and stiff ones both take part. A cross-section is for direct capture by many phonons alone, into one final structure, and is the coefficient over √(3kT/m), with the density-of-states mass. It leaves out capture through excited or hydrogen-like states, other vibrations, Auger capture and light, so a real one can be far larger. The carrier is taken to be in its band, though many oxides trap holes by themselves. A host's atom between the sites, with an empty site beside it, has sometimes just swung aside by about 1 Å, with its bonds whole. A small v is a vacancy.", "notes_with_values_in_HSE06_unless_they_name_another_method": ["Some of these results are doubtful; see the notes after them."], "band_gap_eV": {"HSE06": 5.77, "DD-r²SCAN": 6.95, "HISS": 6.62, "r²SCAN": 4.99}, "level_above_valence_band_eV": {"HSE06": 5.01, "DD-r²SCAN": 5.54, "HISS": 5.6, "r²SCAN": 4.29}, "distance_between_the_minima_u½Å": {"HSE06": 3.27, "DD-r²SCAN": 3.4, "HISS": 3.44, "r²SCAN": 3.27}, "longest_move_of_an_atom_Å": {"HSE06": 0.34, "DD-r²SCAN": 0.35, "HISS": 0.36, "r²SCAN": 0.34}, "part_of_each_relaxation_energy_from_ions_beyond_the_cell_eV": 0.21, "states": [{"charge": -1, "net_spin_μB": 0, "structure_in_HSE06": "One As lies between the sites, with 3 N at 1.86 to 1.89 Å. A 4-fold site of Si is empty, 1.51 Å from the As.", "relaxation_energy_eV": {"HSE06": 1.75, "DD-r²SCAN": 1.87, "HISS": 1.96, "r²SCAN": 1.65}, "phonon_energy_meV": {"HSE06": 48, "DD-r²SCAN": 49, "HISS": 50, "r²SCAN": 46}, "Huang_Rhys_factor": {"HSE06": 34.0, "DD-r²SCAN": 36.0, "HISS": 37.0, "r²SCAN": 33.0}}, {"charge": -2, "net_spin_μB": 1, "structure_in_HSE06": "One As lies between the sites, with 2 N at 1.88 to 1.91 Å. A 4-fold site of Si is empty, 1.75 Å from the As.", "relaxation_energy_eV": {"HSE06": 1.38, "DD-r²SCAN": 1.54, "HISS": 1.58, "r²SCAN": 1.34}, "phonon_energy_meV": {"HSE06": 29, "DD-r²SCAN": 29, "HISS": 29, "r²SCAN": 29}, "Huang_Rhys_factor": {"HSE06": 42.0, "DD-r²SCAN": 48.0, "HISS": 49.0, "r²SCAN": 41.0}}], "electron_capture": {"reaction": "As_Si(-1) + e⁻ → As_Si(-2)", "centre": "repulsive", "energy_released_eV": {"HSE06": 0.75, "DD-r²SCAN": 1.42, "HISS": 1.02, "r²SCAN": 0.7}, "barrier_rests_on_an_extended_curve_in": "HSE06, DD-r²SCAN, HISS and r²SCAN", "barrier_on_the_curves_eV": {"DD-r²SCAN": 0.01, "HISS": 0.09}, "Marcus's_barrier_eV": {"HSE06": 0.11, "DD-r²SCAN": 0.01, "HISS": 0.08, "r²SCAN": 0.11}, "absorbed_light_that_frees_the_carrier_eV": {"HSE06": 2.5, "DD-r²SCAN": 3.28, "HISS": 2.98, "r²SCAN": 2.35}, "doubts_on_the_cross_section": "With the coupling at As_Si(-1) instead, HSE06 gives 2.6e-18 cm², though that coupling may be another orbital's.", "direct_multiphonon_cross_section_at_300_K_cm²": {"HSE06": 1e-19, "DD-r²SCAN": 3.5e-18, "HISS": 2.9e-19, "r²SCAN": 7e-20}, "its_range_among_the_hybrids_in_decades": 1.5, "in_HSE06": {"coupling_eV_per_u½Å": 0.011, "coupling_taken_at": "As_Si(-2)", "Sommerfeld_factor_at_300_K": 0.0019, "coefficient_at_300_K_cm³_per_s": 1.4e-12, "cross_section_cm²": {"150 K": 4.9e-21, "450 K": 4.8e-19}, "its_activation_energy_near_300_K_eV": 0.11}}, "hole_capture": {"reaction": "As_Si(-2) + h⁺ → As_Si(-1)", "centre": "attractive", "energy_released_eV": {"HSE06": 5.01, "DD-r²SCAN": 5.54, "HISS": 5.6, "r²SCAN": 4.29}, "barrier_rests_on_an_extended_curve_in": "HSE06", "barrier_on_the_curves_eV": {"HSE06": "over 2.5", "DD-r²SCAN": "over 2.5", "HISS": "over 2.5"}, "Marcus's_barrier_eV": {"HSE06": 1.91, "DD-r²SCAN": 2.15, "HISS": 2.07, "r²SCAN": 1.3}, "emitted_light_eV": {"HSE06": 3.27, "DD-r²SCAN": 3.67, "HISS": 3.64, "r²SCAN": 2.64}, "its_width_at_0_K_eV": {"HSE06": 0.59, "DD-r²SCAN": 0.6, "HISS": 0.61, "r²SCAN": 0.57}, "doubts_on_the_cross_section": "An attractive centre often captures much faster through its hydrogen-like states.", "direct_multiphonon_cross_section_at_300_K_cm²": {"HSE06": "under 1e-24", "DD-r²SCAN": "under 1e-24", "HISS": "under 1e-24", "r²SCAN": "under 1e-24"}, "in_HSE06": {"coupling_eV_per_u½Å": 0.019, "coupling_taken_at": "As_Si(-2)", "Sommerfeld_factor_at_300_K": 41.0}}, "agreement_between_methods": {"the_level_lies": {"in the gap's upper half": "HSE06, DD-r²SCAN, HISS and r²SCAN"}, "the_lower_barrier_on_the_curves_is": {"the electron's": "HSE06, DD-r²SCAN, HISS and r²SCAN"}, "the_electron's_capture_is": {"not inverted": "HSE06, DD-r²SCAN, HISS and r²SCAN"}, "the_hole's_capture_is": {"inverted": "HSE06, DD-r²SCAN, HISS and r²SCAN"}, "range_of_λ_among_the_hybrids_as_percent_of_its_mean": 12}, "atoms_in_HSE06": {"orbital_that_takes_the_carrier": "By Löwdin's projections at x = 0.5 and one k-point, which can make like atoms differ, it has 55% on As1 (mostly p) and 16% on N2 (mostly p), and 2% on the half of the atoms that is furthest from the defect.", "bonds_and_near_distances_that_change_most_Å_from_-1_to_-2": ["N2–As1 1.895 → 2.464", "Si2–N2 1.726 → 1.641", "Si1–N2 1.724 → 1.642", "Si1–N5 1.757 → 1.786", "N7–Si2 1.744 → 1.771", "Si3–N8 1.739 → 1.712"], "columns": "atom | place at x = 0, in Å from the defect's middle | move to x = 1, in Å | moments at x = 0 and 1, in μB | Bader charges likewise", "nearest_atoms": ["As1 | -0.64 -0.41 0.00 | -0.12 -0.20 -0.24 | 0.00 0.51 | 1.54 0.99", "N1 | -0.37 0.76 -1.47 | 0.01 0.03 -0.01 | 0.00 0.04 | -2.11 -2.11", "N2 | -0.37 0.76 1.47 | 0.09 0.22 0.11 | 0.00 0.12 | -2.11 -2.23", "N3 | 2.31 1.12 0.00 | 0.03 0.01 -0.01 | 0.00 0.00 | -2.30 -2.30", "N4 | 0.91 -1.43 0.00 | -0.01 -0.03 -0.02 | 0.00 0.04 | -2.12 -2.15", "N5 | -2.66 1.17 0.00 | 0.00 0.01 0.01 | 0.00 0.01 | -2.37 -2.37", "Si1 | -1.85 1.63 1.49 | 0.07 -0.01 0.01 | 0.00 0.02 | 3.19 3.18", "Si2 | 0.62 0.39 2.84 | -0.01 0.06 0.01 | 0.00 0.02 | 3.19 3.19", "N6 | -0.54 -3.30 -1.46 | 0.04 -0.10 -0.01 | 0.00 0.04 | -2.39 -2.40", "N7 | 0.84 -1.34 2.89 | -0.01 0.03 0.01 | 0.00 0.00 | -2.39 -2.39", "N8 | -0.21 0.83 4.33 | 0.01 0.01 0.06 | 0.00 0.00 | -2.39 -2.40", "Si3 | 0.63 0.41 5.79 | 0.01 0.00 0.03 | 0.00 0.00 | 3.19 3.19"]}, "curves_in_HSE06": {"columns": "x | Q in u½Å | the cell's energy in eV above its own minimum, of As_Si(-1) | of As_Si(-2). Brackets mark a point that the curve leaves out, as one charge's electrons are changing their state there or before it, and a dash one that wasn't obtained.", "points": ["-0.70 | -2.31 | 2.665 | –", "-0.56 | -1.83 | 1.455 | –", "-0.40 | -1.31 | 0.642 | –", "-0.25 | -0.83 | 0.226 | (1.597)", "0.00 | 0.00 | 0.000 | (1.172)", "0.25 | 0.82 | 0.149 | 0.664", "0.50 | 1.64 | 0.507 | 0.287", "0.75 | 2.46 | 0.987 | 0.069", "1.00 | 3.27 | 1.542 | 0.000", "1.35 | 4.43 | 2.400 | 0.123", "1.79 | 5.86 | 3.545 | 0.572", "2.27 | 7.42 | 4.875 | 1.377", "2.79 | 9.13 | (6.438) | 2.585"]}, "host_crystal": {"primitive_cell_Å": ["0.0000 0.0000 -2.9061", "3.8027 -6.5865 0.0000", "-7.6055 0.0000 0.0000"], "supercell_matrix": [[0, 2, 1], [0, 1, -1], [-4, -1, 0]], "nearest_image_Å": 13.2, "means_over_directions_in_r²SCAN": {"optical_permittivity": 4.02, "static_permittivity": 7.75, "mean_longitudinal_optical_phonon_meV": 130}, "masses_of_one_band_and_valley_in_HSE06": {"electron": {"density_of_states": 0.71, "harmonic_mean": 0.47}, "hole": {"density_of_states": 1.0, "harmonic_mean": 0.96}}}, "notes_on_the_results": {"notes_with_values_in_HSE06_unless_they_name_another_method": ["In As_Si(-1), As has left its site.", "In As_Si(-2), As has left its site.", "As_Si(-2) is never the lowest charge (a negative U), by at least 0.11 eV: -1 and -3 are equal at 4.91 eV from the valence band's edge.", "In HSE06, DD-r²SCAN, HISS and r²SCAN the carrier changes its orbital on the defect between the minima. The curves keep to one orbital, so barriers beyond that change are less sure."]}, "run_times": ["HSE06 relaxation and search for lower electronic states in our DFT code, 3 runs (168 atoms): 15 to 17 s each on one H200.", "HSE06 in our DFT code: both charges' relaxations, the points of both curves, and the searches for lower electronic states (168 atoms): 112 s on one H200.", "HSE06 relaxation of the perfect supercell, and band edges in the primitive cell, in our DFT code (168 atoms): 27 s on one H200.", "HSE06 electron–phonon couplings with the band edges in our DFT code (168 atoms): 80 s on one H200.", "DD-r²SCAN in our DFT code: both charges' relaxations, the points of both curves, and the searches for lower electronic states (168 atoms): 142 s on one H200.", "DD-r²SCAN relaxation of the perfect supercell, and band edges in the primitive cell, in our DFT code (168 atoms): 17 s on one H200.", "HISS in our DFT code: both charges' relaxations, the points of both curves, and the searches for lower electronic states (168 atoms): 153 s on one H200.", "HISS relaxation of the perfect supercell, and band edges in the primitive cell, in our DFT code (168 atoms): 37 s on one H200.", "r²SCAN in our DFT code: both charges' relaxations, the points of both curves, and the searches for lower electronic states (168 atoms): 278 s on 32 vCPUs (AMD EPYC).", "r²SCAN relaxation of the perfect supercell, and band edges in the primitive cell, in our DFT code (168 atoms): 12 s on 32 vCPUs (AMD EPYC)."]}